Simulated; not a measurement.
{"formula": "LiTl2CdCl5", "space_group": "Cmc2_1", "property": "orbital make-up of the electronic states", "method": {"name": "r²SCAN+rVV10, with Löwdin's projections of the states", "program": "our DFT code", "known_error": "In our tests on 61 crystals, our DFT code and VASP agreed within 0.05 eV on a centre and 1 point on a share nine times in ten, but another choice of orbitals often changes a share by 10 to 60% of itself, and typically moves a centre by 0.1 eV, or by 0.3 for an early metal's d and 0.7 for a metal's p."}, "notes": ["Our DFT code projects the states on free atoms' orbitals, made orthogonal by Löwdin's method, and our own script averages over energy, so counts and shares are approximate.", "A shell's centre is the mean energy of the middle 80% of its filled states, over all its element's atoms, and its marks are the means around their 10% and 90% points. Its count includes its share of the bonds, so a formally empty shell has one too.", "In our tests against measurement (in arXiv:1505.05245 and arXiv:2007.11150), r²SCAN put the d states of Zn and Cd 1.6 to 3.2 eV too high.", "Energies are from the valence-band top, and states are counted down to −17 eV. A shell may have gaps between its marks, so its centre is a mean and needn't be a level. Weight in a distant band can pull a mark far out, and the centre too.", "The shares of the highest filled and the lowest empty state are means over any states that are degenerate with them. Those within 0.3 eV can differ, since a flatter band nearby can outweigh that state.", "These states are calculated without spin–orbit coupling, which would split Tl 6p.", "The remaining notes are on the crystal's structure and ground state.", "Without spin–orbit coupling, the gap in r²SCAN+rVV10 of a halide of Tl or Pb is typically about 10% too narrow."], "caution": "Some of these results are doubtful; see the notes after them.", "structure": {"cell": {"a": 4.001, "b": 17.918, "c": 13.003}, "sites": [["Li", "4a", 0, 0.0563, 0], ["Tl", "4a", 0, 0.3694, 0.1357], ["Tl", "4a", 0, 0.3956, 0.7636], ["Cd", "4a", 0, 0.2921, 0.4271], ["Cl", "4a", 0, 0.0028, 0.6563], ["Cl", "4a", 0, 0.1492, 0.4457], ["Cl", "4a", 0, 0.187, 0.0633], ["Cl", "4a", 0, 0.2164, 0.7938], ["Cl", "4a", 0, 0.44, 0.4048]], "relaxed_in": "r²SCAN+rVV10", "starting_structure": "a calculated one from the Alexandria database"}, "values": {"filled_shells": {"Tl 6s": {"electrons_per_atom": 1.9, "centre_eV": -3.19, "lower_mark_eV": -4.9, "upper_mark_eV": -0.5}, "Tl 6p": {"electrons_per_atom": 0.8, "centre_eV": null, "lower_mark_eV": null, "upper_mark_eV": -1.6}, "Cd 4d": {"electrons_per_atom": 10.0, "centre_eV": -7.59, "lower_mark_eV": -7.8, "upper_mark_eV": -7.2}, "Cl 3p": {"electrons_per_atom": 5.6, "centre_eV": -2.32, "lower_mark_eV": -4.0, "upper_mark_eV": -1.2}}, "shares_within_0.3_eV_of_the_valence_band_top_percent": {"Cl 3p": 60, "Tl 6s": 37, "Tl 6p": 2, "the rest": 1}, "shares_within_0.3_eV_of_the_conduction_band_bottom_percent": {"Tl 6p": 41, "Cl 3p": 14, "Tl 6s": 1, "the rest": 45}, "shares_of_the_highest_filled_state_percent": {"Cl 3p": 61, "Tl 6s": 36, "Tl 6p": 2, "the rest": 1}, "shares_of_the_lowest_empty_state_percent": {"Tl 6p": 37, "Cl 3p": 13, "the rest": 50}}, "ground_state": {"method": "r²SCAN+rVV10", "program": "our DFT code", "energy_above_hull_meV_per_atom": 21, "magnetic_order": "none"}, "notes_on_the_results": {"notes": ["Part of Tl 6p lies far down, among the s bands, which pull its lower mark down to −14.7 eV, and can pull its centre too, which comes out at −5.17 eV, so neither is given as a value.", "The rest of the states lies in shells that aren't named, such as most elements' outer s, or in no orbital, as between the atoms. At the conduction-band bottom it is so large that the named shells are a poor description. Most metals' empty p shells aren't projected on, so their neighbours' counts and shares take in part of that weight."]}, "run_times": {"this_property": ["Our DFT code, r²SCAN+rVV10 single point with density of states (18 atoms, 147 k-points, 980-point k-mesh for the density of states): 2.4 min on 16 vCPUs (Intel Xeon)."]}}